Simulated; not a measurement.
{"formula": "Bi5CuS8", "space_group": "F-43m", "property": "band gap under pressure", "method": {"name": "r²SCAN+rVV10, from cells of slightly less and more volume with the shape and atoms relaxed, at 0 K", "program": "dft", "known_error": "In our tests of r²SCAN on nine mostly stiff crystals without moments, the gap's dE/d ln V was on average 1.0 eV from the measured one and its dE/dP 7 meV per GPa, though a soft crystal's error per GPa can be many times that."}, "notes": ["The slopes leave out spin–orbit coupling, which can change them.", "The remaining notes are on the crystal's structure and ground state.", "r²SCAN+rVV10 puts Cu's and Ag's filled d levels too high, so such a compound's gap is typically 0.6 to 1.1 eV too narrow, and can close.", "With spin–orbit coupling a gap in r²SCAN+rVV10 is usually too narrow, so it needn't be nearer the real one than the gap without."], "caution": "Some of these results are doubtful; see the notes after them.", "structure": {"cell": {"a": 11.387}, "sites": [["Bi", "4a", 0, 0, 0], ["Bi", "16e", 0.6191, 0.6191, 0.6191], ["Cu", "4c", 0.25, 0.25, 0.25], ["S", "16e", 0.3711, 0.3711, 0.3711], ["S", "16e", 0.8657, 0.8657, 0.8657]], "relaxed_in": "r²SCAN+rVV10", "starting_structure": "a calculated one from the Alexandria database"}, "values": {"gap_slope_with_pressure_meV_per_GPa": -12.7, "gap_slope_with_log_volume_eV": 0.79, "least_direct_gap_slope_with_log_volume_eV": 0.43, "hydrostatic_bulk_modulus_GPa": 62.3}, "ground_state": {"method": "r²SCAN+rVV10", "program": "dft", "energy_above_hull_meV_per_atom": 91, "band_gap_eV": 1.24, "band_gap_with_spin_orbit_eV": 0.92, "magnetic_order": "none"}, "notes_on_the_results": {"notes": ["With 2% less and more volume (steps of 0.02 in ln V), and the shape and atoms relaxed, the pressure changes by +1.31 and −1.18 GPa, which is a bulk modulus of 62.3 GPa.", "The r²SCAN+rVV10 gap changes by −16 meV when squeezed and by +16 meV when stretched, so dE/d ln V is 0.79 eV and dE/dP is −12.7 meV per GPa.", "The least direct gap changes by −8 meV when squeezed and by +9 meV when stretched, so its dE/d ln V is 0.43 eV and its dE/dP is −6.8 meV per GPa.", "A slope of under 1 eV in the volume is within the method's error, so even its sign is unsure.", "The remaining notes are on the crystal's structure and ground state.", "Another structure of this formula, one from the Materials Project in space group C2, lies 80 meV per atom below the crystal."]}, "run_times": {"this_property": ["r²SCAN+rVV10 relaxation in a fixed cell, 3 runs (14 atoms, 5×5×5 k-mesh): from 10 s (3 steps) to 13 s (4 steps) on 16 vCPUs (AMD EPYC), summing to 35 s.", "r²SCAN+rVV10 single point with band energies, 3 runs (14 atoms, 3×3×3 k-mesh, bands at 11 k-points): 14 to 15 s each on 4 vCPUs (Intel Xeon), summing to 44 s.", "Together these used 12 vCPU-minutes."]}}